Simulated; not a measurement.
{"material": "amorphous Si₆₈Li₂₁Y₁₁ oxide", "family": "silicate glasses and oxynitrides", "design": {"base": "Si", "second": "Y", "second_percent": 11, "third": "Li", "third_percent": 21, "fourth": null, "fourth_percent": 0, "nitrogen": 0}, "nominal_atomic_percent": {"Li": 7.98, "O": 61.98, "Si": 25.86, "Y": 4.18}, "method": "One cell of this glass, which learned potentials quenched from the melt and DFT then relaxed. One cell's values scatter about the glass's. Springs kept the hot anions from pairing. So fast a quench leaves more disorder than a real glass has, and the composition may really crystallise or unmix. VASP then calculated the cells in r²SCAN+rVV10 at one k-point, without spin. A learned potential proposes how the ions follow a strain or a field, and directions in which it slides are pinned. That can leave one cell's modulus a fifth too high. The moduli are Voigt's averages, an upper bound. Neighbours are counted within 1.32 times the cation's usual distance to its three nearest anions, and their means are over the cations. The mean bond length averages each kind of bond's median. The formation energy is from the elements' crystals and molecules, with no correction. The electrons' responses are plain r²SCAN's. The spectrum is of independent electrons on a finer mesh, with the empty bands raised by HSE06's shift. Tauc's line is fitted where α is 30,000 to 200,000 per cm, and no gap is given where it ends well below the cells' lowest transitions. The index is at 633 nm, from ε∞ in a finite field, with that spectrum's dispersion.", "check_against_measurements": {"summary": "Against measurements on dense films and bulk glasses of oxides and oxynitrides, this method's mean error, and its root-mean-square error in a change, were: density 1% low and 5% (45 cases); Young's modulus 18% low and 21% (29 cases); index 1% high and 3% (34 cases); dielectric constant κ 3% low and 37% (76 cases); Tauc gap 13% low and 23% (31 cases, and 1 with no value). Over amorphous materials of all sorts, they were 1% high and 2% for 50 bond lengths, and 1% high and 13% for 53 coordination numbers. No formation energy or thermal conductivity was compared.", "properties": {"density": {"bar": "met", "least_change_taken_as_resolved": "12%"}, "Young's modulus": {"bar": "missed, with an error in a change of 21% (23% among films), against a bar of 11% and 64% for predicting no change", "least_change_taken_as_resolved": "26%"}, "refractive index": {"bar": "missed, with an error in a change of 4.1% among films, against a bar of 3.5% and 19% for predicting no change", "least_change_taken_as_resolved": "7%"}, "dielectric constant κ": {"bar": "missed, with an error in a change of 37% (45% among films), against a bar of 15% and 90% for predicting no change", "least_change_taken_as_resolved": "57%"}, "Tauc gap": {"bar": "missed, with an error in a change of 23%, against a bar of 9% and 39% for predicting no change", "least_change_taken_as_resolved": "26%"}, "mean bond length": {"bar": "missed, with an error in a change of 2.7% among films, against a bar of 2% and 22% for predicting no change", "least_change_taken_as_resolved": "4%"}, "mean coordination number": {"bar": "missed, with an error in a change of 13% (15% among films), against a bar of 10% and 69% for predicting no change", "least_change_taken_as_resolved": "17%"}}}, "atoms_in_the_cell": {"Li": 8, "O": 62, "Si": 26, "Y": 4}, "density_g_per_cm3": 2.733, "youngs_modulus_gpa": 71.373, "mean_coordination": 4.211, "mean_bond_length_angstrom": 1.804, "formation_energy_ev_per_atom": -3.015, "static_dielectric_constant": 6.395, "refractive_index": 1.57, "tauc_gap_ev": 6.894, "bulk_modulus_gpa": 39.64, "shear_modulus_gpa": 29.741, "electronic_dielectric_constant": 2.434, "hse06_gap_between_levels_at_gamma_ev": 6.274, "failures": [], "structure_from_the_learned_potential": {"cubic_cell_side_angstrom": 10.978, "positions_angstrom": {"Li": [[5.166, 1.964, 5.729], [3.897, 9.513, 3.129], [4.079, 6.796, 8.547], [8.713, 10.624, 7.882], [1.071, 5.758, 8.845], [8.715, 7.907, 5.646], [1.71, 10.433, 2.178], [4.53, 3.284, 9.298]], "O": [[0.045, 3.545, 0.23], [4.691, 4.019, 5.932], [6.076, 2.33, 9.746], [2.204, 9.672, 10.724], [9.549, 8.073, 2.962], [8.484, 3.574, 9.897], [1.328, 7.496, 9.541], [0.325, 4.26, 2.661], [3.743, 0.891, 10.472], [0.652, 5.174, 5.14], [8.349, 10.324, 3.935], [6.009, 10.968, 5.225], [7.618, 7.32, 1.309], [8.764, 5.927, 5.919], [7.822, 6.025, 8.364], [2.291, 3.43, 6.844], [10.643, 10.188, 7.885], [3.904, 4.852, 8.407], [1.195, 2.699, 4.518], [1.04, 7.682, 5.549], [5.793, 4.707, 0.928], [8.391, 8.471, 7.589], [5.615, 9.563, 0.23], [0.747, 1.333, 6.603], [1.195, 1.138, 10.729], [4.327, 7.698, 2.274], [2.886, 5.945, 6.273], [2.079, 9.379, 3.648], [5.429, 6.272, 4.684], [1.807, 9.967, 6.289], [9.802, 9.506, 10.621], [3.931, 2.848, 1.19], [6.013, 9.883, 2.813], [5.792, 1.059, 1.23], [5.947, 7.303, 7.04], [8.854, 3.537, 1.789], [10.334, 10.437, 2.121], [5.37, 1.28, 7.472], [4.331, 8.651, 5.407], [3.384, 5.4, 1.532], [1.92, 7.527, 1.19], [9.209, 3.899, 7.405], [8.051, 1.615, 8.073], [4.88, 4.054, 3.336], [2.401, 6.436, 3.674], [3.271, 1.326, 5.602], [9.607, 3.724, 4.6], [4.547, 9.565, 8.557], [7.032, 4.157, 4.869], [6.535, 8.051, 9.463], [10.5, 2.202, 8.976], [2.164, 0.155, 8.472], [6.819, 10.74, 9.176], [6.908, 8.44, 4.878], [3.846, 7.464, 10.32], [8.394, 5.847, 3.398], [3.393, 0.258, 2.05], [7.916, 10.601, 1.139], [9.65, 1.2, 0.256], [9.9, 5.919, 1.24], [10.413, 6.224, 8.068], [10.661, 9.691, 4.708]], "Si": [[4.475, 4.248, 1.772], [9.027, 2.833, 8.607], [1.236, 9.185, 4.944], [1.944, 2.162, 5.861], [9.716, 9.625, 3.397], [4.113, 1.235, 1.072], [5.564, 7.675, 5.479], [5.768, 9.541, 9.545], [10.207, 4.305, 1.456], [2.341, 0.17, 10.085], [1.774, 6.32, 5.142], [2.368, 8.019, 10.659], [7.203, 7.491, 8.064], [10.857, 2.068, 10.554], [6.352, 10.495, 1.362], [9.119, 5.503, 7.49], [0.201, 3.923, 4.22], [6.789, 9.987, 4.271], [9.477, 10.618, 0.71], [2.97, 6.842, 2.23], [5.509, 4.676, 4.689], [0.972, 10.916, 7.356], [6.486, 1.307, 8.594], [8.854, 6.808, 2.155], [3.462, 4.544, 6.919], [8.475, 4.872, 4.663]], "Y": [[10.36, 8.307, 8.951], [5.616, 7.045, 0.652], [7.243, 3.014, 0.512], [4.178, 10.533, 6.591]]}}, "structure_relaxed_by_dft": {"cubic_cell_side_angstrom": 10.904, "positions_angstrom": {"Li": [[5.205, 1.896, 5.655], [3.872, 9.5, 3.176], [3.767, 6.533, 8.598], [8.574, 10.455, 7.739], [0.552, 5.515, 9.491], [8.701, 7.881, 5.628], [1.646, 10.313, 2.129], [4.457, 2.855, 9.105]], "O": [[0.102, 3.681, 0.08], [4.753, 3.981, 5.919], [6.123, 2.174, 9.749], [2.112, 9.621, 10.646], [9.515, 8.121, 2.829], [8.459, 3.531, 9.762], [1.199, 7.346, 9.646], [0.426, 4.354, 2.571], [3.703, 0.921, 10.395], [0.737, 5.088, 5.128], [8.318, 10.328, 3.907], [6.043, 0.026, 5.293], [7.555, 7.293, 1.244], [8.777, 5.907, 5.851], [7.594, 5.873, 8.196], [2.33, 3.334, 6.716], [10.53, 10.113, 7.79], [3.94, 4.606, 8.431], [1.265, 2.657, 4.341], [1.056, 7.59, 5.588], [5.798, 4.613, 0.949], [8.301, 8.349, 7.567], [5.585, 9.545, 0.232], [0.735, 1.303, 6.427], [1.182, 1.195, 10.682], [4.346, 7.736, 2.287], [2.944, 5.88, 6.355], [2.023, 9.253, 3.609], [5.429, 6.234, 4.6], [1.812, 9.878, 6.268], [9.764, 9.544, 10.567], [3.779, 2.856, 1.215], [5.979, 9.892, 2.833], [5.696, 1.112, 1.287], [5.823, 7.33, 6.949], [8.893, 3.605, 1.727], [10.299, 10.503, 2.129], [5.254, 1.337, 7.487], [4.309, 8.656, 5.24], [3.452, 5.452, 1.548], [1.893, 7.523, 1.306], [9.101, 3.827, 7.25], [8.007, 1.536, 7.948], [4.834, 3.982, 3.337], [2.516, 6.379, 3.757], [3.293, 1.251, 5.455], [9.619, 3.713, 4.475], [4.411, 9.538, 8.554], [7.057, 4.144, 4.752], [6.401, 7.93, 9.4], [10.462, 2.18, 8.838], [2.089, 0.227, 8.41], [6.781, 10.553, 8.984], [6.905, 8.405, 4.828], [3.757, 7.423, 10.289], [8.451, 5.871, 3.326], [3.311, 0.234, 2.031], [7.854, 10.662, 1.129], [9.58, 1.327, 0.253], [9.897, 5.995, 1.117], [10.202, 6.118, 8.199], [10.573, 9.584, 4.725]], "Si": [[4.449, 4.208, 1.772], [8.968, 2.773, 8.463], [1.228, 9.078, 4.939], [1.97, 2.104, 5.703], [9.681, 9.632, 3.375], [4.027, 1.255, 1.093], [5.524, 7.652, 5.37], [5.678, 9.439, 9.48], [10.22, 4.394, 1.379], [2.296, 0.197, 10.019], [1.842, 6.245, 5.205], [2.284, 7.964, 10.669], [7.065, 7.389, 7.991], [10.801, 2.144, 10.427], [6.29, 10.484, 1.371], [8.987, 5.426, 7.436], [0.288, 3.914, 4.115], [6.777, 9.968, 4.273], [9.425, 10.665, 0.721], [2.999, 6.864, 2.307], [5.517, 4.635, 4.647], [0.931, 10.859, 7.273], [6.464, 1.229, 8.519], [8.828, 6.84, 2.069], [3.503, 4.425, 6.922], [8.499, 4.871, 4.575]], "Y": [[10.256, 8.261, 8.927], [5.544, 6.945, 0.653], [7.277, 2.951, 0.517], [4.144, 10.449, 6.561]]}}, "run_times": ["melt and quench on the learned potential PET-MAD-S 1.6, 6 runs (97 to 100 atoms): 6,962 to 7,496 s each on 4 vCPUs (AMD EPYC).", "r²SCAN+rVV10 relaxation in VASP, 6 runs (97 to 100 atoms): 300 to 1,034 s each on 16 vCPUs (AMD EPYC, Intel Xeon).", "r²SCAN response to a field in VASP, 4 runs (100 atoms): 762 to 1,890 s each on 16 vCPUs (AMD EPYC, Intel Xeon).", "r²SCAN+rVV10 force constants in VASP, 4 runs (100 atoms): 410 to 796 s each on 16 vCPUs (Intel Xeon).", "r²SCAN+rVV10 elastic constants in VASP, 6 runs (97 to 100 atoms): 619 to 1,078 s each on 16 vCPUs (Intel Xeon).", "HSE06 levels in VASP, 4 runs (100 atoms): 94 to 136 s each on 16 vCPUs (AMD EPYC, Intel Xeon).", "r²SCAN optical spectrum in VASP, 4 runs (100 atoms): 370 to 828 s each on 16 vCPUs (AMD EPYC, Intel Xeon)."]}